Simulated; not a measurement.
{"fragment": "C", "formula": "C", "covered_by": "CHC*, 4 in the cell, or 3.7 a nm²", "face": "Ir(211)", "about": "Part of a network of reactions for the thermal atomic layer deposition of Ir on itself. The slab was cut from the crystal at rev-vdW-DF2's lattice (a = 3.859 Å), and is 8.5 Å thick, with its lowest 50% of atoms held. It has (111) terraces three atoms wide, between (100) steps. In rev-vdW-DF2's tests of this slab with Cl, CO and an adatom, a finer k-mesh than the energies' moved an energy of adsorption by up to 0.008 eV (0.4%), a wider cell (where the site was the same) by 0.009 eV (0.5%), and more held layers by 0.02 eV (1.2%), where the percentages are of those energies' mean size.", "method": "Plane-wave PAW DFT in our DFT code. rev-vdW-DF2 made the structures and vibrations, from starts that learned potentials proposed, and r²SCAN+rVV10, optB88-vdW and RPBE are single points on those structures. optB88-vdW is close kin to rev-vdW-DF2, so their agreement shows little. RPBE has no dispersion, so it binds large fragments too weakly, to the slab and to each other. A star marks what is adsorbed. Energies are electronic, with no zero-point energy unless they say so. PET-MAD ran with D3 dispersion. The slab is Ir72, with its lowest 36 atoms held, in a cell of 1.09 nm² by 25 Å, with a dipole correction. Its k-mesh is 2×2 shifted for structures and 3×3 shifted for energies, which are extrapolated from a Gaussian smearing of 0.2 eV. Each energy had a search for lower electronic states. rev-vdW-DF2's also tested for a magnet, and the other methods have spin only where it found one. In a bond or a structure the slab's atoms are marked (s) and the layer's (l), and z is from the slab's highest atom under the layer alone. Atoms count as bonded within 1.22 times the sum of their covalent radii plus 0.1 Å, and hollows of different stacking aren't told apart. Wavenumbers are with the slab held still, so by the reduced mass the stretch of a bond to one of its atoms is too low, by up to about half where that atom is much the lighter. The layer is held still too, so the stretch of a heavy atom's bond to one of its light atoms can be several times too low. The layer's copies are spectators, and whatever the equation names is added to them. Every structure has that same count, which stay whole on the slab but are arranged anew, and its energy is taken against the layer alone, as its own search arranged it, which needn't be the lowest way. What is added can squeeze the spectators into the rest of a small cell, which can cost more than on a wide face at this coverage. Only a metal atom that is added, bare or in a complex, may bond to spectators, and not if one of its ligands is their like. Any other bond to one counts as another species, and so as another step. Whether such a layer would form, or last at a process's temperature, isn't tested here.", "the_layer_alone_in_rev-vdW-DF2": {"copies_by_their_bonds": {"C to 2 Ir; C to 3 Ir": 4}}, "known_errors": ["Against 9 binding energies of H, O and small molecules on Ru, Rh and Ir, derived from measurements, the mean absolute error was 0.33 eV (29% of the mean size) in rev-vdW-DF2, 0.49 (43%) in r²SCAN+rVV10, 0.33 (29%) in optB88-vdW and 0.29 (25%) in RPBE. In rev-vdW-DF2, all of them were too strong. RPBE's error is mostly that of NH₃ and two alkanes, which it binds too weakly or not at all. In rev-vdW-DF2, 7 differences between them of over 0.2 eV (0.61 on average) were 25% off, and 100% had the right sign. So rev-vdW-DF2 missed our pass mark (0.2 eV and 25%, with differences under 50% off and 85% right in sign). Trends between faces are barely tested. No measured case had a halogen, a precursor or a large ligand, or was on Mo or a compound.", "That check is of clean faces. Among spectators only two values were checked, water's binding among O on Ru and CO's barrier to burning among O on Rh (with 0.44 of a layer, against the measured 0.5), and the mean absolute error was 0.18 eV (20% of the mean size) in rev-vdW-DF2, 0.33 (37%) in r²SCAN+rVV10, 0.18 (21%) in optB88-vdW and 0.27 (30%) in RPBE. These are too few for a pass.", "A lower arrangement may exist. A fragment that is no step's reactant has seldom had such a start.", "Of 161 random states and tops on covered faces, a search twice as long from another seed found one lower by over 0.1 eV for 29 (18%), by 1.12 eV at most, and only a higher one for 25. It found one for 1 of the 2 that had none.", "In 14 random cases with no spin in the narrower cells, VASP's r²SCAN+rVV10 gave the saddles' heights over their two ends within 0.008 eV of this program's on average (1.0% of their mean size), and 0.04 eV at worst."], "search": "The learned potential PET-MAD relaxed 68 starts, and then 32 changes to the lowest. Another learned potential relaxed the lowest again. DFT relaxed 3 of the proposed structures.", "reaction": "CH4(g) → C* + 2 H2(g)", "its_energy_eV": {"covered": {"rev-vdW-DF2": 1.73, "r²SCAN+rVV10": 1.79, "optB88-vdW": 1.79, "RPBE": 2.05, "range": "0.32 eV, 17% of their mean size (0.06 eV without RPBE)", "signs": "agree"}, "clean": {"rev-vdW-DF2": 1.27, "r²SCAN+rVV10": 1.29, "optB88-vdW": 1.32, "RPBE": 1.58}}, "rise_from_the_clean_face_eV": {"rev-vdW-DF2": 0.46, "r²SCAN+rVV10": 0.51, "optB88-vdW": 0.47, "RPBE": 0.47, "range": "0.05 eV, 10% of their mean size (0.05 eV without RPBE)", "signs": "agree"}, "in_rev-vdW-DF2": {"bonded": "C to 3 Ir", "bonded_on_the_clean_face": "C to 3 Ir", "bonds_to_the_slab_Å": {"C1–Ir(s)": [1.92, 1.92, 1.98]}, "bader_charge_e": -0.49, "work_function_eV": {"the_layer_alone": 4.77, "with_it": 4.8}, "wavenumbers_cm-1": "474 552 624", "to_the_nearest_spectators_Å": ["C1–C(l) 3.40", "C1–C(l) 3.58", "C1–C(l) 3.66"], "structure_Å": "C1 0.00 0.00 0.80; Ir(s) -0.84 -1.10 -0.63; Ir(s) -0.51 1.66 -0.01; Ir(s) 1.72 -0.17 -0.02; C(l) -1.99 -2.62 -0.05; C(l) 3.57 0.14 0.86; C(l) -0.72 3.59 0.83"}, "run_times": ["a search for a fragment's layers with the learned potential PET-MAD (108 atoms): 3,135 s on 16 vCPUs (AMD EPYC).", "anneals by molecular dynamics, and relaxations with a learned potential, and not DFT (84 atoms): 83 s on one shared H100.", "relaxations with a learned potential, and not DFT, 2 runs (84 to 85 atoms): 1 s each on one shared H100.", "rev-vdW-DF2 relaxation of a slab in our DFT code, 8 runs (84 to 85 atoms): 74 to 183 s each on 16 vCPUs (AMD EPYC, Intel Xeon).", "rev-vdW-DF2 single point on a slab in our DFT code, with a search for lower electronic states, 4 runs (84 to 85 atoms): 45 to 525 s each on 16 vCPUs (AMD EPYC, Intel Xeon).", "a search for a fragment's poses with the learned potential PET-MAD (73 atoms): 46 s on 16 vCPUs (AMD EPYC).", "a search for a fragment's poses among spectators with the learned potential PET-MAD (85 atoms): 245 s on 16 vCPUs (AMD EPYC).", "r²SCAN+rVV10 single point on a slab in our DFT code, with a search for lower electronic states, 2 runs (84 to 85 atoms): 376 to 608 s each on 16 vCPUs (Intel Xeon).", "optB88-vdW single point on a slab in our DFT code, with a search for lower electronic states, 2 runs (84 to 85 atoms): 84 to 180 s each on 16 vCPUs (AMD EPYC, Intel Xeon).", "RPBE single point on a slab in our DFT code, with a search for lower electronic states, 2 runs (84 to 85 atoms): 50 to 66 s each on 16 vCPUs (AMD EPYC).", "rev-vdW-DF2 force constants of an adsorbate by finite differences in our DFT code (85 atoms): 460 s on 16 vCPUs (Intel Xeon)."]}